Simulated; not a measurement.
{"formula": "RhPdPt", "space_group": "P3m1", "property": "magnetic ground state among collinear orders", "method": {"name": "r²SCAN", "program": "dft", "known_error": "On metals with no moment on V to Ni or in an f shell in our tests, it told rightly whether a magnet has a net moment or is an antiferromagnet in 4 of 7, gave moments to 7 of 18 that have no magnetic order, and made weak magnets' moments several times too large. Its competing phases and elements may have used any of our builds. Put on one zero, their energies agreed within 0.13 meV per atom in nine of ten, but about one magnetic run in fifty ended in another state."}, "notes": ["The moments are spins alone, and a site's is that within a sphere whose radius is about 0.4 of its atom's shortest bond.", "The values with spin–orbit coupling rest on a further run, with no atom moved and the spins started along c. All the others leave it out.", "The magnetic orders were compared without spin–orbit coupling, which is strong on Rh, and can change which is lowest.", "r²SCAN can give a metal moments that are too large, or that the real one lacks, and can choose the wrong order."], "caution": "Some of these results are doubtful; see the notes after them.", "values": {"magnetic_order": "ferromagnetic", "kind_of_order_is_decided_in_this_method": true, "net_moment_μB_per_formula_unit": 1.54, "magnetisation_T": 0.41, "site_moments_μB": {"Rh": 0.86, "Pd": 0.39, "Pt": 0.34}, "spin_polarisation_at_fermi_level_percent": -3, "with_spin_orbit": {"sizes_of_spin_moments_μB": {"Rh": 0.78, "Pd": 0.35, "Pt": 0.3}, "net_spin_moment_μB_per_formula_unit": 1.38}, "without_it_on_the_same_k_points": {"sizes_of_spin_moments_μB": {"Rh": 0.87, "Pd": 0.39, "Pt": 0.35}, "net_spin_moment_μB_per_formula_unit": 1.55}, "list_of_orders": [{"order": "parallel spins", "energy_meV_per_magnetic_atom": 0}, {"order": "spins opposed in all of the Pd–Pt pairs at 2.81 Å (0.2 μB on Pd and 0.2 μB on Pt)", "energy_meV_per_magnetic_atom": 10.6}, {"order": "no moments", "energy_meV_per_magnetic_atom": 37}]}, "structure": {"cell": {"a": 2.744, "c": 6.776}, "sites": [["Rh", "1a", 0, 0, 0], ["Pd", "1b", "1/3", "2/3", 0.3269], ["Pt", "1c", "2/3", "1/3", 0.6696]], "relaxed_in": "r²SCAN", "starting_structure": "a calculated one from the Alexandria database"}, "ground_state": {"method": "r²SCAN", "program": "dft", "energy_above_hull_meV_per_atom": 45}, "notes_on_the_results": {"notes": ["By their coarse meshes of k-points, the list's energies can be several meV off.", "The polarisation is averaged over about 0.1 eV, and is negative since it favours the minority spin.", "This is the lowest state found from 18 collinear starts. The list's distances and energies, per Rh, are from rougher runs with fewer k-points, on the structure relaxed from parallel spins. With the two compared states relaxed and with the full k-points, the best other state lies 5.5 meV per Rh higher."]}}